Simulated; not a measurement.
{"film": "amorphous In–Ga–Zn oxide (In:Ga:Zn = 1:4:1)", "defect": "one added H", "method": "Plane-wave PAW DFT in VASP 6.6.1, with the potentials In_d, Ga_d_GW, Zn, O and H, at 450 eV, in a periodic amorphous cell of about 72 metal atoms, made self-consistent at the one k-point (¼, ¼, ¼). Each run begins with a rough one in PBEsol, which in a charged cell gives a BRMIX warning, as it starts from neutral atoms. Every run is a single point at a structure that r²SCAN relaxed in our DFT code, in a cell that a learned potential had quenched. A defect's structure is a minimum from a search about one site. It needn't be the lowest there, nor its charge the stable one. The cell has one defect for about 100 O, and a uniform background cancels any charge. Its O are matched to the perfect film's by the least movement, which also names any vacant site, and a distance from the defect is from the nearest of that site and its H. r²SCAN and LAK are meta-GGAs, and HSE06 is a screened hybrid. A quadrupole coupling, as NMR sees it, is C_Q = eQV_zz/h, where V_zz is the largest principal value in size of the electric field gradient at the nucleus, with the atoms at rest and no spin. η is that tensor's asymmetry, from 0 to 1, and near 1 the sign of C_Q means little. Q is 2.85783 for ²H, −25.58 for ¹⁷O, 772 for ¹¹⁵In, 107 for ⁷¹Ga and 122 for ⁶⁷Zn, in mb (Pyykkö, Mol. Phys. 116, 1328, 2018), the last good to 8%. The cores are frozen, so their polarisation is left out. The atoms described are any H, any hydroxyl's O, the nearest metal to any H on metal and, where electrons are trapped, the nearby metal or pair of metals whose spheres gain most s electrons in r²SCAN. Beside an H, those must also match the metals that hold the electrons in our DFT code. If that leaves no O or no metal, the most changed one is added, which is that within 4 Å whose 1s level the defect moves most, up or down. In, Ga and Zn count as bonded to O within 2.65, 2.35 and 2.5 Å, and to H within 2.45, 2.2 and 2.25, and H to O within 1.3.", "film's_making": "The film is modelled by 8 cubic, periodic and stoichiometric cells of 174 atoms, with no surface and no hydrogen of their own. A learned potential cooled each from a melt, at 10 K/ps from 1,900 to 700 K, at no pressure. r²SCAN relaxed the cells to zero pressure, though a cube keeps a shear stress of about 1 GPa, and aged them: it put a vacancy (neutral, and +2) or a proton at each O, or a hydride beside each metal atom, relaxed, undid that and relaxed again, and kept any form that was over 0.04 eV lower with no O–O or metal–metal bond. A wider search can still find lower ones. A sputtered or ALD film isn't made so, and its structure may differ.", "known_errors": "Against PySCF's r²SCAN with all electrons in 11 small molecules, the gradients at In, Ga and Zn were on average 10 to 12% too small with the usual potentials, and 2 to 4% with semicore ones, which free the next s and p shells. With either they were about 4% too small at O, and 3% too large at H. In four cells of amorphous InGaZnO₄, semicore potentials raised In's by 10%, Ga's by 9% and Zn's by 4%. No value here is corrected for that. In five defects' cells with the usual potentials, a cutoff of 600 eV or four k-points moved an element's in r²SCAN by under 1% on average. No larger cell was tried, and no second code has repeated a film.", "lab_check": "Against seven measured couplings of Zn, Ga and O in crystalline oxides and hydroxides, r²SCAN's median miss was 20%, which misses our bar of 15%, LAK's 20% and HSE06's 18%. r²SCAN's were 20 to 26% too small at three Ga, 43% at the one Zn, and up to 17% too large at three O. With semicore potentials, which we tried afterwards, its median miss was 18%. We found none at In or H, or in a film.", "series": "Quadrupole couplings: added H atoms in amorphous In–Ga–Zn oxide (In:Ga:Zn = 1:4:1)", "cell": {"name": "cell 3, site 107", "atoms_with_no_defect": "In12 Ga48 Zn12 O102", "side_Å": 12.95, "film's_density_g/cm³": 5.53}, "charge": "−1", "hydrogen_is": "H on metal", "atoms_within_4_Å_of_the_defect_or_described_below,_by_their_numbers_in_this_cell,_xyz_in_Å": "H 174: 0.00 0.00 0.00; Ga 55: -0.68 -1.32 0.81; Ga 52: 0.67 1.62 -0.14; O 91: -1.15 2.09 -0.46; O 107: -1.49 -1.67 -0.95; O 126: 2.10 0.74 -1.07; O 136: 0.84 -1.43 1.84; O 131: 0.84 1.64 1.75; O 113: 1.10 -2.08 -1.33; Ga 23: -0.30 -1.35 -2.36; O 78: -1.95 -0.40 1.88; Ga 50: 2.53 -1.01 -0.85; O 74: -0.56 0.40 -2.78; Zn 68: 1.27 0.12 2.92; In 11: -2.03 1.75 -2.37; O 103: -1.07 -3.16 1.37; O 79: 1.40 3.30 -0.87; O 127: 3.23 -1.64 0.75; In 4: -3.38 0.98 1.31; Ga 40: -3.30 -1.66 -1.14; O 171: -3.86 0.04 -0.60", "about_this_form": ["This form came from a search for H on metal, which usually isn't the lowest at this charge: in r²SCAN a hydroxyl beside a metal–metal bond is often lower."], "nuclei": [{"nucleus": "²H of atom 174", "is": "an H on metal", "neighbours_(and_how_many_O_each_metal_has)": "Ga at 1.70 Å (4 O), Ga at 1.75 Å (4 O); nearest O at 2.42 and 2.43 Å", "C_Q_MHz": {"r²SCAN": 0.085, "LAK": 0.087, "HSE06": 0.088}, "η": {"r²SCAN": 0.1, "LAK": 0.11, "HSE06": 0.1}}, {"nucleus": "¹⁷O of atom 136", "is": "the most changed O within 4 Å", "neighbours_(and_how_many_O_each_metal_has)": "Ga at 1.84 Å (4 O), Ga at 1.88 Å (5 O), Zn at 1.94 Å (5 O)", "from_the_defect_Å": 2.48, "in_the_perfect_film": "Ga at 1.80 Å (4 O), Zn at 1.97 Å (5 O), Ga at 1.98 Å (5 O)", "moved_from_there_Å": 0.38, "in_the_perfect_film_in_r²SCAN": {"C_Q_MHz": -4.88, "η": 0.76}, "C_Q_MHz": {"r²SCAN": 5.4, "LAK": 5.06, "HSE06": 5.57}, "η": {"r²SCAN": 0.64, "LAK": 0.64, "HSE06": 0.65}}, {"nucleus": "⁷¹Ga of atom 55", "is": "the nearest metal to an H on metal", "neighbours": "O at 1.84, 1.90, 1.96 and 1.96 Å; H at 1.70 Å; nearest metal Ga at 3.20 Å", "from_the_defect_Å": 1.7, "in_the_perfect_film": "O at 1.80, 1.85, 1.85 and 1.88 Å; nearest metal Ga at 3.17 Å", "moved_from_there_Å": 0.29, "in_the_perfect_film_in_r²SCAN": {"C_Q_MHz": -12.8, "η": 0.72}, "C_Q_MHz": {"r²SCAN": 15.3, "LAK": 15.3, "HSE06": 15.6}, "η": {"r²SCAN": 0.44, "LAK": 0.44, "HSE06": 0.48}}], "other_atoms_within_4_Å": {"columns": "the atom (and its neighbours), its distance from the defect in Å, C_Q in MHz in the perfect film in r²SCAN, the same here in r²SCAN, LAK and HSE06, and η here in r²SCAN", "rows": ["Ga 52 (4 O and 1 H, was 4 O) 1.75 13.8 9.6 9.6 9.9 0.73", "O 91 (InGa2) 2.42 3.78 3.84 3.56 4.05 0.41", "O 107 (Ga3) 2.43 5.92 5.60 5.23 5.81 0.14", "O 126 (Ga2Zn) 2.47 5.93 5.70 5.32 5.88 0.55", "O 131 (Ga2Zn) 2.54 5.46 5.38 5.02 5.55 0.76", "O 113 (Ga3) 2.71 6.07 5.74 5.44 5.91 0.12", "Ga 23 (4 O) 2.74 25.7 19.5 19.5 19.9 0.25", "O 78 (InGa2) 2.74 5.58 5.61 5.21 5.85 0.37", "Ga 50 (4 O) 2.86 13.2 12.8 -12.9 -13.5 1.00", "O 74 (InGaZn) 2.87 5.25 5.08 4.68 5.31 0.80", "Zn 68 (5 O) 3.19 17.9 16.0 16.4 16.3 0.75", "In 11 (5 O) 3.58 283 273 270 287 0.48", "O 103 (Ga3) 3.60 5.24 5.43 5.01 5.67 0.19", "O 79 (InGaZn2) 3.69 2.63 3.04 2.90 3.17 0.69", "O 127 (InGa2) 3.70 5.64 5.88 5.46 6.13 0.51", "In 4 (5 O) 3.76 -286 -290 -287 -305 0.53", "Ga 40 (4 O) 3.87 11.0 -8.6 -8.8 -9.0 0.73", "O 171 (InGa2) 3.91 4.56 4.53 4.18 4.77 0.16"]}, "run_times": ["r²SCAN ground state, with core levels and field gradients, in VASP, 2 runs (174 to 175 atoms): 761 to 789 s each on 16 vCPUs (AMD EPYC).", "LAK ground state, with core levels and field gradients, in VASP (175 atoms): 911 s on 16 vCPUs (AMD EPYC).", "HSE06 ground state, with core levels and field gradients, in VASP (175 atoms): 3,435 s on 16 vCPUs (AMD EPYC)."]}